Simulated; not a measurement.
{"formula": "CsCrP2O7", "space_group": "P2_1/c", "property": "surface energy and band edges", "of": {"face": "(0 0 1)", "termination": "O, with O at 0.19 Å and Cs at 0.46 Å beneath it as cut"}, "method": {"name": "r²SCAN+U (U = 1 eV on Cr) on a slab, with HSE06 for the band edges that are marked so", "program": "dft", "known_error": "Magnets with a gap are untested, and on ten faces of other crystals ionisation energies were on average 0.8 eV too low in r²SCAN and 0.4 eV off in HSE06, and up to 1.7 and 1.1 too low. No slab in those tests had a U."}, "notes": ["The slab was started in the crystal's magnetic order, and no other was tried at the face.", "The band edges are the crystal's own, and leave out the face's states in the gap.", "The moments are sizes, for each element's outermost atoms, however deep those lie. Each is within a sphere whose radius is about 0.4 of its atom's shortest bond, so a change in that bond at the face changes the value by that alone.", "The cut isn't flat, but goes round some atoms.", "The cut breaks 7.9 Cs–O (2.94 to 3.29 Å) and 5.3 Cr–O (1.96 to 1.99 Å) bonds per nm², for the two new faces together.", "With a U, the d or f electrons at a face may have several states, and no other was sought.", "The slab is bare and stoichiometric. A learned potential (PET-OMat) chose its cut and starting positions, from which r²SCAN+U relaxed it, with its middle held. A reconstruction may have been missed.", "The remaining notes are on the crystal's structure and ground state.", "In our tests on oxides, the gap in r²SCAN with a U missed measured ones by 0.5 eV on average, and was about as often too wide as too narrow.", "r²SCAN+U can choose the wrong magnetic order, or give one to a crystal that really has none."], "structure": {"cell": {"a": 7.689, "b": 9.898, "c": 8.348, "beta": 104.98}, "sites": [["Cs", "4e", 0.197, 0.2049, 0.04], ["Cr", "4e", 0.2407, 0.6016, 0.2592], ["P", "4e", 0.1292, 0.5947, 0.8335], ["P", "4e", 0.4232, 0.6264, 0.6827], ["O", "4e", 0.0173, 0.0031, 0.7673], ["O", "4e", 0.0935, 0.738, 0.7652], ["O", "4e", 0.1548, 0.5846, 0.0172], ["O", "4e", 0.3151, 0.5459, 0.7964], ["O", "4e", 0.318, 0.6022, 0.5059], ["O", "4e", 0.3889, 0.0668, 0.7698], ["O", "4e", 0.434, 0.7255, 0.2361]], "relaxed_in": "r²SCAN+U (U = 1 eV on Cr)", "starting_structure": "a calculated one from the Materials Project", "slab": {"atoms": 132, "thickness_A": 24.2, "surface_cell": {"a": 7.69, "b": 9.9, "gamma": 90.0}}}, "values": {"surface_energy_J_per_m2": 0.62, "ionisation_energy_eV": 6.85, "electron_affinity_eV": 3.49, "ionisation_energy_hse06_eV": 7.85, "electron_affinity_hse06_eV": 2.94, "gap_at_face_eV": 2.09, "filled_surface_states_above_valence_top_eV": 0.49, "empty_surface_states_below_conduction_bottom_eV": 0.78, "tensile_surface_stress_averaged_over_directions_N_per_m": 1.0, "outer_atoms_move_out_from_slab_middle_A": {"O": 0.05}, "moment_within_spheres_of_topmost_atoms_μB": {"Cr": 2.33}, "their_moment_within_spheres_in_the_crystal_μB": {"Cr": 2.42}}, "ground_state": {"method": "r²SCAN+U", "program": "dft", "energy_above_hull_meV_per_atom": 0, "magnetic_order": "antiferromagnetic"}, "run_times": {"this_property": ["The learned potential PET-OMat, first guess at the structure, which DFT may not use (44 atoms): 16 s on 4 vCPUs (AMD EPYC).", "The learned potential PET-OMat, screening and relaxations of candidate slabs, 4 runs: from 3.2 min (at most 96 atoms, 1 face) to 22 min (at most 200 atoms, 7 faces) on 16 vCPUs, summing to 38 min.", "r²SCAN+U relaxation in a fixed cell, 6 runs (spin-polarised, cell with vacuum): from 78 s (88 atoms, 4 k-points, 6 steps) to 5.1 min (132 atoms, 6 k-points, 7 steps) on 16 vCPUs (AMD EPYC), summing to 17 min.", "r²SCAN+U single point, 12 runs (spin-polarised): from 31 s (88 atoms, 2 k-points, cell with vacuum) to 3.7 min (132 atoms, 9 k-points, cell with vacuum) on 16 vCPUs, summing to 19 min.", "r²SCAN+U single point with band energies, 5 runs (spin-polarised): from 17 s (44 atoms, 8 k-points, bands at 1 k-point) to 7.7 min (132 atoms, 6 k-points, bands at 17 k-points, cell with vacuum) on 16 vCPUs (AMD EPYC), summing to 22 min.", "HSE06 single point with band energies (44 atoms, 8 k-points, bands at 4 k-points, spin-polarised): 2.0 min on 16 vCPUs (AMD EPYC).", "HSE06 single point, 3 runs (88 atoms, spin-polarised, cell with vacuum): from 3.1 min (2 k-points) to 6.6 min (4 k-points) on 16 vCPUs (AMD EPYC), summing to 16 min.", "Together these used 30 vCPU-hours.", "These runs were for 3 cuts of its faces together."]}}